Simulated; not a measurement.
{"formula": "HfMn6GaSn5", "space_group": "P-6m2", "property": "magnetic ground state among collinear orders", "method": {"name": "r²SCAN", "program": "dft", "known_error": "On metals of V to Ni other than oxides and halides in our tests, it told rightly whether a magnet has a net moment or is an antiferromagnet in 82 of 96, made strong magnets' net moments 14% too large on average, and gave moments to 13 of 22 that have no magnetic order. Its competing phases and elements may have used any of our builds. Put on one zero, their energies agreed within 0.13 meV per atom in nine of ten, but about one magnetic run in fifty ended in another state."}, "notes": ["The moments are spins alone, and a site's is that within a sphere whose radius is about 0.4 of its atom's shortest bond.", "A label such as Sn1 counts that element's sites, in the structure's order.", "The values with spin–orbit coupling rest on a further run, with no atom moved and the spins started along c. All the others leave it out.", "r²SCAN puts grey tin, the reference for Sn, about 0.1 eV per atom too far below white tin, the metal (against the real difference in Mehl et al., arXiv:2010.07168). So a metal's formation energy can be about 0.1 eV too high for each Sn atom, as our fit to measured intermetallics also finds, with a wide scatter. That changes its energy above the hull only where elemental Sn is a competing phase.", "Plain r²SCAN's moments in the antiferromagnetic metals that we tested were about right where the measured ones are large, but 1 to 2 μB too high where those are about 2 μB or less. Plain r²SCAN also gives moments, small or large, to many metals that have no magnetic order.", "r²SCAN's large moments on Mn made several metals' volumes over 5% too large in our tests."], "caution": "Some of these results are doubtful; see the notes after them.", "values": {"magnetic_order": "antiferromagnetic", "kind_of_order_is_decided_in_this_method": true, "net_moment_μB_per_formula_unit": 0.0, "site_moments_μB": {"Mn": [3.47, -3.47], "Sn1": [0.1, -0.1], "Sn3": [0.06, -0.06], "Sn4": [0.06, -0.06]}, "with_spin_orbit": {"sizes_of_spin_moments_μB": {"Mn": 3.47}}, "without_it_on_the_same_k_points": {"sizes_of_spin_moments_μB": {"Mn": 3.47}}, "list_of_orders": [{"order": "spins opposed in none of the Mn–Mn pairs at 2.72 Å, none at 2.81 Å, all at 4.27 Å and none at 4.69 Å", "energy_meV_per_magnetic_atom": -12.7}, {"order": "the ground state's order (spins opposed in none of the Mn–Mn pairs at 2.72 Å, 2/3 at 2.81 Å, all at 4.27 Å and none at 4.69 Å)", "energy_meV_per_magnetic_atom": -12.5}, {"order": "parallel spins", "energy_meV_per_magnetic_atom": 0}, {"order": "spins opposed in 2/3 of the Mn–Mn pairs at 2.72 Å, none at 2.81 Å, none at 4.27 Å and none at 4.69 Å", "energy_meV_per_magnetic_atom": 9.3}]}, "structure": {"cell": {"a": 5.484, "c": 8.979}, "sites": [["Hf", "1a", 0, 0, 0], ["Mn", "6n", 0.4968, 0.5032, 0.2392], ["Ga", "1c", "1/3", "2/3", 0], ["Sn", "1d", "1/3", "2/3", 0.5], ["Sn", "1e", "2/3", "1/3", 0], ["Sn", "1f", "2/3", "1/3", 0.5], ["Sn", "2g", 0, 0, 0.3291]], "relaxed_in": "r²SCAN", "starting_structure": "a calculated one, made by putting other elements into a structure from the Materials Project or the Crystallography Open Database and relaxing it with the learned potential PET-OMat"}, "ground_state": {"method": "r²SCAN", "program": "dft", "energy_above_hull_meV_per_atom": 24}, "notes_on_the_results": {"notes": ["By their coarse meshes of k-points, the list's energies can be several meV off.", "Spins are parallel out to 2.69 Å, and opposed in 2/3 of the Mn–Mn pairs at 2.79 Å.", "This is the lowest state found from 15 collinear starts. The list's distances and energies, per Mn, are from rougher runs with fewer k-points, on the structure relaxed from parallel spins. With the two compared states relaxed and with the full k-points, this state lies 22 meV per Mn below parallel spins. The order that is lowest in the list has no final run to set against this one, so the pattern of the opposed spins is in doubt. The list leaves out further states, from +17.2 up.", "By our own fit to the orders' energies, the couplings compete. So a non-collinear order, which this search leaves out, may be lower.", "In its magnetic order, a distortion strains the crystal by up to 0.3% and shifts atoms by up to 0.08 Å, which is averaged out in the structure that is given."]}}